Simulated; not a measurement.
{"formula": "LaAuGa3", "space_group": "I4mm", "property": "optical response and colour of a metal", "method": {"name": "r²SCAN", "program": "dft", "known_error": "In our tests on 21 metals, its reflectance near 633 nm missed the measured one by 4 percentage points in the median, but by 19 to 28 in copper, TiN and AuAl₂, and in an earlier test by 38 in VN."}, "notes": ["The spectrum is that of independent particles, without local fields or spin–orbit coupling. The free electrons' damping isn't calculated, but taken as 0.1 eV. The transitions between bands are smeared by 0.1 eV, and their lifetimes, which would smooth peaks and dips, are left out.", "A reflectance is a flat surface's at normal incidence, and the colour is that of its mirror reflection in daylight. They and ε are means over polarisations. The film is free-standing and has that mean ε, and the sunlight is AM1.5G. The sphere is far smaller than the wavelength, and a value for a range is a mean over photon energy. The dip is the lowest clear local minimum from 390 to 750 nm, and its place is only rough.", "r²SCAN puts the filled d bands of Au too high, so any transitions from them begin too low, in a true metal by some tenths of an eV. r²SCAN misplaces the f levels of La, so the transitions from or to them are unreliable.", "The lowest plasmon is taken as the first energy at which ε₁ rises through zero with an ε₂ under 2, or under 5 if that zero is sharp. The strongest peak of energy loss can lie far higher. Over 8 eV ε₁ often grazes zero, so the plasmon can be many eV wide, and another zero could have counted. Its energy hasn't been tested against measurement."], "caution": "The crystal's structure or ground state is in some doubt; see the notes after the results.", "structure": {"cell": {"a": 4.38, "c": 10.706}, "sites": [["La", "2a", 0, 0, 0], ["Au", "2a", 0, 0, 0.3616], ["Ga", "2a", 0, 0, 0.5962], ["Ga", "4b", 0, 0.5, 0.2365]], "relaxed_in": "r²SCAN", "starting_structure": "a calculated one from the Alexandria database"}, "values": {"unscreened_plasma_energy_of_free_electrons_eV": 4.25, "least_unscreened_plasma_energy_over_polarisations_eV": 4.01, "polarisation_of_plasmon_and_onset": "none, as they are those of the mean ε", "lowest_plasmon_eV": 13.33, "interband_onset_eV": null, "reflectance_percent": {"450 nm": 55, "550 nm": 58, "633 nm": 61, "650 nm": 61}, "permittivity_at_633_nm": {"ε1": -4.9, "ε2": 26}, "dip_in_reflectance": {"wavelength_nm": 440, "reflectance_percent": 54}, "interband_ε2": {"0.5 eV": 35, "0.75 eV": 71, "1 eV": 36, "1.25 eV": 35, "1.5 eV": 32, "2 eV": 25, "3 eV": 17, "5 eV": 6.9}, "plasmonic_quality_−ε1/ε2_at_633_nm": 0.19, "colour_CIELAB": {"L*": 81, "a*": 1, "b*": 3, "C*": 4}, "sunlight_absorbed_by_an_opaque_piece_percent": 39, "daylight_through_a_10_nm_film_percent": 20, "width_of_hyperbolic_range_eV": 0.0, "absorption_of_a_small_sphere_in_water_um2_per_um3": {"400 to 700 nm": 13, "700 to 1350 nm": 4.3}, "mean_interband_ε2_from_800_to_2500_nm": 44}, "ground_state": {"method": "r²SCAN", "program": "dft", "energy_above_hull_meV_per_atom": 0, "magnetic_order": "none"}, "notes_on_the_results": {"notes": ["The free electrons' plasma energy is 4.25 eV (4.4 across c and 4.0 along c). The mean ε₁ first rises through zero at 0.48 eV, but with an ε₂ of 47 that is too damped to count as a plasmon. The lowest zero that is sharp, or has little loss, is the plasmon at 13.33 eV.", "Up to 8 eV, the mean ε₂ of the transitions between bands has a local peak of 71 at 0.8 eV. It is already over 1 at 0.3 eV, the lowest energy that is looked at, so no onset is given. A clear window, in which it stays under 1 just above the plasmon, is looked for only where the plasmon lies under 5 eV.", "At 633 nm, by axis, ε is −8.9 + 28i across c and 3.2 + 22i along c. Depending on the polarisation, it reflects 65% across c and 53% along c, a contrast of 12 points.", "The absorption of a small sphere of it in water has no strong, clear peak between 0.5 and 5 eV, but rises to 82 μm² per μm³ by 5 eV. The sphere's plasmon needs ε₁ near −3.5 and a small ε₂.", "From 1.19 eV to 2.97 eV, ε₁ is negative for one polarisation and positive for another, and that is the widest of several such stretches. But to count as hyperbolic it has to be larger in size than ε₂ in both, and no such range is 0.05 eV wide. Within that stretch it comes nearest at 1.72 eV, where ε is −5.7 + 33i across c and 4.1 + 24i along c.", "The remaining notes are on the crystal's structure and ground state.", "Learned potentials relaxed some other structures of this formula and put them higher, and DFT didn't calculate them, so one may still be lower."]}, "run_times": {"this_property": ["r²SCAN single point with independent-particle optics (5 atoms, 576 k-points, 42 empty bands, k·p interpolation between the k-points): 12 min on 4 vCPUs (AMD EPYC)."]}}